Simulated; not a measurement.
{"formula": "Y4PdTe2Se", "space_group": "P2/m", "property": "relaxed structure and formation energy", "method": {"name": "r²SCAN+rVV10", "program": "dft"}, "notes": ["A learned potential took the relaxation's first steps, and DFT finished it. No distortion of lower symmetry was looked for, except any that an order of spins or orbitals brings, so the crystal may be unstable against one.", "The values with spin–orbit coupling rest on a further run, with no atom moved. All the others leave it out.", "The hull is built from a list of measured and predicted phases of these elements, in the same method. Most of those were relaxed by a learned potential and then loosely by DFT, which in a few left the potential's cell as it was.", "In our tests the cohesive energies of 22 transition metals missed by 0.4 eV per atom on average, and a compound carries its elements' errors in proportion.", "The states at the Fermi level are averaged over about 0.1 eV.", "A label such as Y1 counts that element's sites, in the structure's order.", "Our list of phases has no other structure of this formula, so none was compared."], "structure": {"cell": {"a": 7.368, "b": 4.125, "c": 7.422, "beta": 109.01}, "sites": [["Y", "2m", 0.2553, 0, 0.7744], ["Y", "2n", 0.2263, 0.5, 0.2142], ["Pd", "1a", 0, 0, 0], ["Te", "1f", 0, 0.5, 0.5], ["Te", "1g", 0.5, 0, 0.5], ["Se", "1e", 0.5, 0.5, 0]], "relaxed_in": "r²SCAN+rVV10", "before_relaxation": {"source": "a calculated one from the Alexandria database", "space_group": "P2/m", "cell": {"a": 7.42, "b": 4.154, "c": 7.458, "beta": 108.78}, "sites": [["Y", "2m", 0.2558, 0, 0.7746], ["Y", "2n", 0.2287, 0.5, 0.2158], ["Pd", "1a", 0, 0, 0], ["Te", "1f", 0, 0.5, 0.5], ["Te", "1g", 0.5, 0, 0.5], ["Se", "1e", 0.5, 0.5, 0]]}}, "values": {"formation_energy_eV_per_atom": -1.509, "energy_above_hull_meV_per_atom": 36, "cohesive_energy_eV_per_atom": 5.2, "band_gap_eV": 0.0, "states_at_fermi_level_per_eV_per_atom": 0.54, "unenhanced_sommerfeld_coefficient_mJ_per_K2_per_mol_of_atoms": 1.27, "density_g_per_cm3": 6.2, "volume_Å3_per_atom": 26.66, "magnetic_order": "none", "formation_energy_with_spin_orbit_eV_per_atom": -1.504, "band_gap_with_spin_orbit_eV": 0.0, "states_at_fermi_level_with_spin_orbit_per_eV_per_atom": 0.54, "dimensions_of_bonding": 3, "is_polar": false, "nearest_neighbours_Å": {"Y–Pd": 2.8, "Y–Se": 2.89, "Y–Te": 3.07}, "neighbours": {"Y1": "2 Se at 2.89 Å, 1 Pd at 2.90 Å and 3 Te (2 at 3.07 and 1 at 3.13 Å)", "Y2": "2 Pd at 2.80 Å, 1 Se at 2.95 Å and 3 Te (1 at 3.10 and 2 at 3.17 Å)", "Pd": "6 Y (4 at 2.80 and 2 at 2.90 Å) [octahedron, angles 85 to 95°]", "Te1": "6 Y (4 at 3.07 and 2 at 3.10 Å)", "Te2": "6 Y (2 at 3.13 and 4 at 3.17 Å)", "Se": "6 Y (4 at 2.89 and 2 at 2.95 Å)"}, "shortest_distances_of_other_pairs_Å": {"Y–Y": 3.78}, "lowest_mixture_of_other_formulas": [{"formula": "Y2TeSe", "space_group": "P6_3/mmc", "share_of_atoms": 0.5, "formation_energy_eV_per_atom": -1.85, "structure_is_by_analogy": true}, {"formula": "YPd", "space_group": "Cmcm", "share_of_atoms": 0.25, "formation_energy_eV_per_atom": -0.905, "structure_is_from": "the Materials Project"}, {"formula": "YTe", "space_group": "P6_3/mmc", "share_of_atoms": 0.25, "formation_energy_eV_per_atom": -1.578, "structure_is_by_analogy": true}], "energy_above_that_mixture_meV_per_atom": 36}, "notes_on_the_results": {"notes": ["Through its 3 Te and 2 Se, Y1 shares edges with 8 Y, and corners with 9 Y (Y–Se/Te–Y 84 to 180°). Through its 3 Te and 1 Se, Y2 shares edges with 5 Y, and corners with 10 Y (Y–Se/Te–Y 81 to 180°). That count leaves out Pd.", "The formation energy is relative to hcp Y (ferromagnetic in r²SCAN+rVV10, unlike the real metal; the moments lower that metal by about 40 meV per Y atom), fcc Pd (ferromagnetic in r²SCAN+rVV10, unlike the real metal; the moments lower that metal by about 10 meV per Pd atom), trigonal Te and trigonal Se.", "The YTe in the mixture lies 35 meV per atom below a measured form, which is in space group Fm-3m (COD 9008769).", "No lower state came from starting with parallel or opposed spins."], "on_the_method": {"known_error": "On compounds with a large volume per atom in our tests, it missed measured formation enthalpies by 0.06 eV per atom and volumes by 1.7% on average. Its competing phases and elements may have used any of our builds. Put on one zero, their energies agreed within 0.13 meV per atom in nine of ten, but about one magnetic run in fifty ended in another state."}}, "run_times": {"relaxation_and_ground_state": ["The learned potential PET-MAD, first guess at the structure, which DFT may not use (8 atoms): 12 s on 4 vCPUs (AMD EPYC).", "r²SCAN+rVV10 single point, 2 runs (8 atoms): 12 s (144 k-points, light settings) and 26 s (48 k-points, spin-polarised) on 4 vCPUs (AMD EPYC).", "r²SCAN+rVV10 single point, 9 runs: from 7 s (8 atoms, 144 k-points, spin-polarised, light settings) to 28 s (16 atoms, 72 k-points, spin-polarised, light settings) on 16 vCPUs (AMD EPYC), summing to 1.9 min.", "r²SCAN+rVV10 relaxation (8 atoms, 168 k-points, 6 steps): 13 s on 16 vCPUs (AMD EPYC).", "r²SCAN+rVV10 single point with band energies (8 atoms, 240 k-points, bands at 299 k-points): 14 s on 16 vCPUs (AMD EPYC).", "r²SCAN+rVV10 single point with density of states (8 atoms, 96 k-points, 768-point k-mesh for the density of states): 13 s on 16 vCPUs (AMD EPYC).", "r²SCAN+rVV10+SOC single point with density of states (8 atoms, 96 k-points, 768-point k-mesh for the density of states): 32 s on 16 vCPUs (AMD EPYC).", "Together these used 52 vCPU-minutes."]}}